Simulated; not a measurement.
{"formula": "CaSc2Zr3N6", "space_group": "C2/m", "property": "relaxed structure and formation energy", "method": {"name": "r²SCAN", "program": "dft", "known_error": "On compounds other than oxides and halides in our tests, it missed measured formation enthalpies by 0.06 eV per atom and volumes by 1.6% on average. Its competing phases and elements may have used any of our builds. Put on one zero, their energies agreed within 0.13 meV per atom in nine of ten, but about one magnetic run in fifty ended in another state."}, "notes": ["A learned potential took the relaxation's first steps, and DFT finished it. No distortion of lower symmetry was looked for, except any that an order of spins or orbitals brings, so the crystal may be unstable against one.", "The hull is built from a list of measured and predicted phases of these elements, in the same method. Most of those were relaxed by a learned potential and then loosely by DFT, which in a few left the potential's cell as it was.", "In our tests the cohesive energies of 22 transition metals missed by 0.4 eV per atom on average, and a compound carries its elements' errors in proportion.", "The states at the Fermi level are averaged over about 0.1 eV.", "A label such as Zr1 counts that element's sites, in the structure's order.", "Our list of phases has no other structure of this formula, so none was compared."], "values": {"formation_energy_eV_per_atom": -1.965, "energy_above_hull_meV_per_atom": 28, "cohesive_energy_eV_per_atom": 6.63, "band_gap_eV": 0.0, "states_at_fermi_level_per_eV_per_atom": 0.2, "unenhanced_sommerfeld_coefficient_mJ_per_K2_per_mol_of_atoms": 0.47, "density_g_per_cm3": 5.54, "volume_Å3_per_atom": 12.17, "magnetic_order": "none", "dimensions_of_bonding": 3, "is_polar": false, "nearest_neighbours_Å": {"Zr–N": 2.21, "Sc–N": 2.28, "Ca–N": 2.39}, "neighbours": {"Ca": "6 N at 2.39 Å [CaN₆ octahedron, angles 85 to 95°]", "Sc": "6 N at 2.28 to 2.33 Å, 4 Sc (2 at 3.22 and 2 at 3.24 Å), 6 Zr at 3.24 to 3.28 Å and 2 Ca at 3.26 Å [ScN₆ octahedron, angles 88 to 94°]", "Zr1": "6 N (4 at 2.21 and 2 at 2.30 Å), 6 Zr (2 at 3.24 and 4 at 3.25 Å), 4 Sc at 3.26 Å and 2 Ca at 3.27 Å [ZrN₆ octahedron, angles 86 to 94°]", "Zr2": "6 N (1 at 2.21, 1 at 2.29 and 4 at 2.30 Å), 6 Zr (2 at 3.24 and 4 at 3.25 Å), 4 Sc (2 at 3.24, 1 at 3.25 and 1 at 3.28 Å) and 2 Ca at 3.26 Å [ZrN₆ octahedron, angles 88 to 94°]", "N1": "3 Sc (1 at 2.28 and 2 at 2.30 Å) and 3 Zr at 2.30 Å", "N2": "3 Zr (1 at 2.21 and 2 at 2.30 Å), 2 Sc at 2.31 Å and 1 Ca at 2.39 Å", "N3": "3 Zr (2 at 2.21 and 1 at 2.29 Å), 1 Sc at 2.33 Å and 2 Ca at 2.39 Å"}, "shortest_distances_of_other_pairs_Å": {"Ca–Ca": 3.24}, "lowest_mixture_of_other_formulas": [{"formula": "ScZrN2", "space_group": "P4/mmm", "share_of_atoms": 0.667, "formation_energy_eV_per_atom": -2.106, "structure_is_from": "OQMD"}, {"formula": "CaZrN2", "space_group": "R-3m", "share_of_atoms": 0.333, "formation_energy_eV_per_atom": -1.767, "structure_is_from": "the Materials Project"}], "energy_above_that_mixture_meV_per_atom": 28}, "structure": {"cell": {"a": 14.182, "b": 3.243, "c": 6.532, "beta": 103.45}, "sites": [["Ca", "2a", 0, 0, 0], ["Sc", "4i", 0.3323, 0, 0.6651], ["Zr", "2c", 0, 0, 0.5], ["Zr", "4i", 0.3331, 0, 0.1673], ["N", "4i", 0.1671, 0, 0.5837], ["N", "4i", 0.1732, 0, 0.0854], ["N", "4i", 0.499, 0, 0.2687]], "relaxed_in": "r²SCAN", "before_relaxation": {"source": "a calculated one from the Alexandria database", "space_group": "C2/m", "cell": {"a": 14.259, "b": 3.263, "c": 6.568, "beta": 103.49}, "sites": [["Ca", "2a", 0, 0, 0], ["Sc", "4i", 0.3322, 0, 0.6651], ["Zr", "2c", 0, 0, 0.5], ["Zr", "4i", 0.3332, 0, 0.1673], ["N", "4i", 0.1675, 0, 0.5829], ["N", "4i", 0.1729, 0, 0.0859], ["N", "4i", 0.4996, 0, 0.2678]]}}, "notes_on_the_results": {"notes": ["Through its 6 N, Ca shares edges with 2 Ca, 4 Sc and 6 Zr, and corners with 6 Zr. Through its 6 N, Sc shares edges with 2 Ca, 4 Sc and 6 Zr, and corners with 6 Zr. Through its 6 N, Zr1 shares edges with 2 Ca, 4 Sc and 6 Zr, and corners with 4 Ca and 2 Sc. Through its 6 N, Zr2 shares edges with 2 Ca, 4 Sc and 6 Zr, and corners with 1 Ca and 5 Sc.", "The formation energy is relative to fcc Ca, hcp Sc (ferromagnetic in r²SCAN, unlike the real metal; the moments lower that metal by about 40 meV per Sc atom), ω-Zr (lower in r²SCAN than its usual form) and N₂ molecules.", "No lower state came from starting with parallel spins."]}, "run_times": {"relaxation_and_ground_state": ["The learned potential PET-MAD, first guess at the structure, which DFT may not use (12 atoms): 14 s on 4 vCPUs (Intel Xeon).", "r²SCAN single point, 2 runs (12 atoms): 12 s (240 k-points, light settings) and 13 s (80 k-points, spin-polarised) on 4 vCPUs (AMD EPYC).", "r²SCAN single point, 3 runs (12 atoms): from 6 s (240 k-points, spin-polarised, light settings) to 11 s (600 k-points) on 16 vCPUs (AMD EPYC), summing to 25 s.", "r²SCAN relaxation (12 atoms, 288 k-points, 5 steps): 12 s on 16 vCPUs (AMD EPYC).", "r²SCAN single point with band energies (12 atoms, 288 k-points, bands at 404 k-points): 12 s on 16 vCPUs (AMD EPYC).", "Together these used 16 vCPU-minutes."]}}